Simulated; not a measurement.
{"formula": "CsHo2Ag3Te5", "space_group": "Cmcm", "property": "relaxed structure and formation energy", "method": {"name": "r²SCAN+rVV10", "program": "our DFT code"}, "notes": ["A learned potential took the relaxation's first steps, and DFT finished it. No distortion of lower symmetry was looked for, except any that an order of spins or orbitals brings, so the crystal may be unstable against one.", "The values with spin–orbit coupling rest on a further run, with no atom moved. All the others leave it out. In our tests on six compounds, our DFT code and VASP differed by 0.01 eV per atom on average in the coupling's effect on the formation energy.", "The hull is built from a list of measured and predicted phases of these elements, in the same method. Most of those were relaxed by a learned potential and then loosely by DFT, which in a few left the potential's cell as it was.", "A label such as Ag1 counts that element's sites, in the structure's order.", "The formation energy is relative to bcc Cs, fcc Ag, hcp Ho (taken without spin, though weak 5d moments would lower that metal by about 20 meV per atom in r²SCAN with 4f frozen) and trigonal Te.", "Our list of phases has no other structure of this formula, so none was compared.", "Ho is calculated as trivalent, with its 4f electrons held in the core, so their moment and levels are left out. Its PAW file is pslibrary's, regenerated with an added f projector that was set by agreement with VASP.", "Holding 4f in the core leaves false steps in formation energy from one lanthanide to the next. The energy above the hull mostly cancels these steps. A frozen 4f shell overstates the lanthanides' contraction. In our r²SCAN tests against measured cells, insulators' volumes were typically 2% too large with Pr or Nd and 1 to 2% too small with Dy to Tm, against 0.5% too large with Y, La or Lu.", "r²SCAN+rVV10 puts Cu's and Ag's filled d levels too high, so such a compound's gap is typically 0.6 to 1.1 eV too narrow, and can close.", "With spin–orbit coupling a gap in r²SCAN+rVV10 is usually too narrow, so it needn't be nearer the real one than the gap without.", "Its values with spin–orbit coupling are our DFT code's without it, plus the changes that VASP finds in r²SCAN, since our DFT code can't add it with our PAW files that hold 4f electrons in the core."], "values": {"formation_energy_eV_per_atom": -1.035, "energy_above_hull_meV_per_atom": 0, "band_gap_eV": 1.29, "gap_is_direct": false, "least_direct_gap_eV": 1.39, "density_g_per_cm3": 7.02, "volume_Å3_per_atom": 30.64, "magnetic_order_without_4f_moments": "none", "formation_energy_with_spin_orbit_eV_per_atom": -1.023, "band_gap_with_spin_orbit_eV": 1.1, "least_direct_gap_with_spin_orbit_eV": 1.19, "dimensions_of_bonding": 3, "is_polar": false, "nearest_neighbours_Å": {"Ag–Te": 2.75, "Ho–Te": 3.05, "Cs–Te": 3.77}, "neighbours": {"Cs": "8 Te (2 at 3.77, 2 at 3.84 and 4 at 3.85 Å)", "Ag1": "4 Te (2 at 2.75 and 2 at 2.86 Å) [AgTe₄ tetrahedron, angles 108 to 115°]", "Ag2": "4 Te (2 at 2.82, 1 at 2.84 and 1 at 2.85 Å) and 1 Ag at 2.93 Å [AgTe₄ tetrahedron, angles 106 to 118°]", "Ho": "6 Te at 3.05 to 3.12 Å [HoTe₆ octahedron, angles 84 to 95°]", "Te1": "2 Ag at 2.75 Å (110° apart), 2 Ho at 3.05 Å and 2 Cs at 3.77 Å", "Te2": "2 Ag at 2.82 Å, 3 Ho (1 at 3.06 and 2 at 3.12 Å) and 1 Cs at 3.84 Å", "Te3": "3 Ag (1 at 2.84, 1 at 2.85 and 1 at 2.86 Å), 2 Ho at 3.09 Å and 2 Cs at 3.85 Å"}, "shortest_distances_of_other_pairs_Å": {"Ag–Ho": 3.69}, "lowest_mixture_of_other_formulas": [{"formula": "CsHo3Te5", "space_group": "Pnma", "share_of_atoms": 0.545, "formation_energy_eV_per_atom": -1.674, "structure_is_from": "the Materials Project"}, {"formula": "CsAg5Te3", "space_group": "P4_2/mnm", "share_of_atoms": 0.273, "formation_energy_eV_per_atom": -0.35, "structure_is_from": "the Materials Project"}, {"formula": "Ag2Te", "space_group": "P2_1/c", "share_of_atoms": 0.182, "formation_energy_eV_per_atom": -0.081, "structure_is_from": "the Materials Project"}], "energy_above_that_mixture_meV_per_atom": -12}, "measured": ["Measured at an unlisted temperature: a = 4.523 Å, b = 16.299 Å and c = 18.455 Å (Meng et al., Inorganic Chemistry, 2014; COD 4340039). The relaxed volume is 0.9% smaller. In the measured cell, the relaxed fractional coordinates put every atom within 0.04 Å of its measured place.", "Measured: volume 30.92 Å³/atom (293 K, diffraction)."], "structure": {"cell": {"a": 4.509, "b": 16.222, "c": 18.434}, "sites": [["Cs", "4c", 0, 0.0563, 0.25], ["Ag", "4c", 0, 0.3405, 0.25], ["Ag", "8f", 0, 0.4186, 0.5345], ["Ho", "8f", 0, 0.193, 0.5945], ["Te", "4c", 0, 0.7429, 0.25], ["Te", "8f", 0, 0.177, 0.0711], ["Te", "8f", 0, 0.4345, 0.119]], "relaxed_in": "r²SCAN+rVV10", "before_relaxation": {"source": "a measured one from the Crystallography Open Database", "space_group": "Cmcm", "cell": {"a": 4.523, "b": 16.299, "c": 18.455}, "sites": [["Cs", "4c", 0, 0.0574, 0.25], ["Ag", "4c", 0, 0.3414, 0.25], ["Ag", "8f", 0, 0.418, 0.5363], ["Ho", "8f", 0, 0.1925, 0.5945], ["Te", "4c", 0, 0.7445, 0.25], ["Te", "8f", 0, 0.1779, 0.0713], ["Te", "8f", 0, 0.4344, 0.1181]]}}, "notes_on_the_results": {"notes": ["Through its 4 Te, Ag1 shares edges with 4 Ho, and corners with 6 Ag (Ag–Te–Ag 110 to 155°). Through its 4 Te, Ag2 shares edges with 1 Ag and 3 Ho, and corners with 4 Ag (Ag–Te–Ag 106 to 155°) and 4 Ho. Through its 6 Te, Ho shares edges with 5 Ag and 4 Ho, and corners with 4 Ag and 1 Ho (Ho–Te–Ho 140°). That count leaves out Cs.", "The relaxed crystal is itself among the listed phases, one from the Materials Project, and the Materials Project or the COD lists a sample in its space group.", "No moments survive from a start with parallel spins.", "The band gap is indirect, from Γ to the zone-boundary point k = (0, 1, 0). The least direct gap lies at Γ. Here k is in the reciprocal axes of the conventional cell.", "In VASP's r²SCAN, the gap with spin–orbit coupling is 1.13 eV, against 1.32 eV without it. Its band edges weren't searched for again with spin–orbit coupling, so its gap with that may be too wide."], "on_the_method": {"known_error": "On compounds with a large volume per atom in our tests, it missed measured formation enthalpies by 0.06 eV per atom and volumes by 1.7% on average. Its competing phases and elements may have used any of our builds. Put on one zero, their energies agreed within 0.13 meV per atom in nine of ten, but about one magnetic run in fifty ended in another state."}}, "run_times": {"relaxation_and_ground_state": ["The learned potential PET-OMat, first guess at the structure, which DFT may not use (22 atoms): 8 s on 4 vCPUs (AMD EPYC).", "Our DFT code, r²SCAN+rVV10 single point, 2 runs (22 atoms): 19 s (54 k-points) and 22 s (20 k-points, spin-polarised) on 16 vCPUs (AMD EPYC).", "Our DFT code, r²SCAN+rVV10 relaxation (22 atoms, 20 k-points, 5 steps): 22 s on 16 vCPUs (AMD EPYC).", "Our DFT code, r²SCAN+rVV10 single point with band energies, 2 runs (22 atoms, 20 k-points): 14 s (bands at 8 k-points) and 20 s (bands at 29 k-points) on 16 vCPUs (AMD EPYC)."]}}